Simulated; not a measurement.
{"formula": "VCrPd", "space_group": "P4/nmm", "property": "magnetic ordering temperature, exchange couplings and magnons", "method": {"name": "r²SCAN linear response, with a classical Monte Carlo", "program": "The DFT code and UppASD 6.0.2"}, "notes": ["The spins are turned slightly, with all the electrons free to relax, and the energy is mapped on E = −Σ J e·e over pairs of unit vectors, so a positive J favours parallel spins.", "The Curie–Weiss temperature is much rougher than an ordering temperature, and can have the wrong sign where couplings compete.", "A coupling's neighbours are the number of such pairs that an atom of its first site has, on average.", "The remaining notes are on the crystal's structure and ground state.", "r²SCAN puts the magnetic metals Cr, Fe and Co too low in energy beside many of their compounds, so one that has been made can seem unstable, most of all where that element is among its competing phases.", "r²SCAN can give a metal moments that are too large, or that the real one lacks, and can choose the wrong order."], "caution": "Some of these results are doubtful; see the notes after them.", "values": {"neel_temperature_K": 1650, "mean_field_temperature_K": 2880, "curie_weiss_temperature_K": -4140, "model_keeps_the_order": true, "magnon_bandwidth_meV": 802, "fastest_magnon_speed_km_per_s": 160, "slowest_magnon_speed_km_per_s": 100, "mean_spins_with_what_they_induce_μB": {"V": 1.47, "Cr": 2.38}, "chief_couplings": [{"pair": "Cr–Cr", "distance_Å": 2.55, "neighbours": 4, "spins": "opposed", "J_meV": -158.7}, {"pair": "Cr–Cr", "distance_Å": 2.97, "neighbours": 4, "spins": "parallel", "J_meV": -13.9}, {"pair": "Cr–Cr", "distance_Å": 4.21, "neighbours": 4, "spins": "parallel", "J_meV": -15.1}, {"pair": "V–Cr", "distance_Å": 2.6, "neighbours": 4, "spins": "opposed", "J_meV": -100.8}, {"pair": "V–Cr", "distance_Å": 2.98, "neighbours": 1, "spins": "parallel", "J_meV": -24.8}, {"pair": "V–V", "distance_Å": 2.97, "neighbours": 4, "spins": "parallel", "J_meV": -17.9}, {"pair": "V–V", "distance_Å": 4.21, "neighbours": 4, "spins": "parallel", "J_meV": -13.7}, {"pair": "V–V", "distance_Å": 5.35, "neighbours": 4, "spins": "opposed", "J_meV": -5.1}]}, "structure": {"origin_choice": 2, "cell": {"a": 2.975, "c": 9.434}, "sites": [["V", "2c", 0.25, 0.25, 0.2392], ["Cr", "2c", 0.25, 0.25, 0.9232], ["Pd", "2c", 0.25, 0.25, 0.6034]], "relaxed_in": "r²SCAN", "starting_structure": "a calculated one from the Alexandria database"}, "ground_state": {"method": "r²SCAN", "program": "dft", "energy_above_hull_meV_per_atom": 66, "magnetic_order": "antiferromagnetic"}, "notes_on_the_results": {"notes": ["The state that began with all its spins parallel has lost its moments, and lies 98 meV per spin above this order in r²SCAN, which is far less than parallel spins do in the model. So its spins don't follow the model, and none of these values can be relied on.", "In this calculation it is a metal.", "All of one atom's couplings add up to: V +299, Cr +953 meV. In such a sum each counts as positive where it favours this order. The model fades them out between 12 and 24 Å, and each sum is of the faded ones, though the chief couplings are given whole. In the model, parallel spins lie 799 meV per spin above this order, with the structure held.", "In the model this order is stable against every small turn, so no spiral, canting or other order lies lower.", "The magnons are from linear spin-wave theory without anisotropy. The higher magnons would be broadened by the electrons' spin flips.", "The response is on a k-mesh of 1,152 points, with a smearing of 0.1 eV.", "A metal's distant couplings converge slowly. In our test on 142 metals of up to 16 atoms, by the force theorem, a k-mesh 1.5 times as fine, with the couplings faded out by 36 Å, changed the mean-field temperature by a median 1%. It changed those stiffnesses and magnon speeds that we would give as values by a median 3%, and one in ten by over 14%, and it reversed the order's stability against small turns in 9 of the metals."]}, "run_times": {"this_property": ["r²SCAN single point (6 atoms, 243 k-points, spin-polarised, light settings): 12 s on 4 vCPUs (Intel Xeon).", "r²SCAN single point with exchange couplings (6 atoms, 1,152 k-points, spin-polarised): 7.4 min on 8 vCPUs (Intel Xeon).", "UppASD, classical Heisenberg Monte Carlo temperature scan with the model's ground state and spin waves (4 spins and 5,542 couplings per cell, supercells of some thousands of spins): 13 min on 4 vCPUs (AMD EPYC).", "Together these used 1.8 vCPU-hours."]}}